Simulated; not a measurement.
{"title": "Diffusion of H through Ti₅Si₃, as an interstitial", "series": ["H in silicides, between the sites", "Light impurities in Ti₅Si₃, between the sites"], "method": "Plane-wave PAW DFT in VASP 6.6.1, in a neutral periodic cell of the ideal crystal, of fixed size, with no spin–orbit coupling. The supercells have no spin, though PBEsol tested the guest's main structures for a moment. The learned potentials PET-OMat-S 1.0 and PET-MAD-S 1.6 proposed structures and shaped the optimiser's steps, and give none of the values. r²SCAN relaxed them with quicker settings: a coarse 2×2×2 k-mesh, a smearing of 0.2 eV, a cutoff of 400 eV, and softer PAW datasets, some with fewer semicore shells. Those also gave the guest's force constants, by central differences with the host held still. Its final energies are single points at 500 eV, with the recommended or harder datasets, on a 5×5×4 mesh in the coarse mesh's density (Harris's energy), extrapolated from a smearing of 0.1 eV to none. For those each structure was given any symmetry that it had within 0.1 Å, and stretched to those datasets' lattice, which was relaxed at 800 eV. r²SCAN+rVV10, PBEsol and RPBE gave single points at those structures on the coarse mesh, stretched to each one's own lattice (for r²SCAN+rVV10 only to first order, by the pressure), and take r²SCAN's correction for the mesh and its force constants. Each relaxed its own gases and elements.", "search": "Between them the potentials found 16 forms and tried 86 paths. r²SCAN's runs on those that could matter numbered 20 for single points, 4 for relaxations and 8 for searches for saddles. Each new saddle that converged was followed down to its ends. Twenty random cases were searched again, harder and from another seed but with the same potentials. They gave no path that was over 0.02 eV (1%) lower. The guest may push out a host atom that stays near, but the crystal has no other defect. In a real film, grain boundaries are often much faster than the lattice.", "definitions": "A migration barrier is the highest saddle of the lowest path found on which the guest can travel without end in those directions, over its lowest form. Directions are on the conventional cell's three axes. The diffusivity is a lone interstitial's, from harmonic transition-state theory for each hop found, summed over the crystal's network of them. It counts only the guest's own vibrations, and leaves out the host's, tunnelling, recrossing, expansion, melting and changes of phase. The theory fails where a barrier is under a few kT, and an error of 0.1 eV is 0.75 decades at 400 °C. The activation energy and D₀ are those of the tangent to ln D against 1/kT. The permeability is the interstitials' steady flux times a film's thickness, with 1 bar of each named gas on one side and no guest on the other. It assumes a dilute solution, surfaces in equilibrium with the gases, and that no compound of the guest forms, so under a reactive gas it's only a coefficient, to be scaled down to the guest's real activity. A relaxation volume is the defect's swelling of the crystal at a fixed shape: the rise in the cell's pressure times its volume, over the bulk modulus for an even scaling of the perfect crystal. A free crystal's can differ much where the crystal is anisotropic or its atoms shift under pressure, and a small one even in sign. The strain energy is roughly what the even swelling would release, and hasn't been taken off.", "known_errors": "The main method was set against measurements of hydrogen in compounds: 1 of its activation energies was off by 22% (0.10 eV too high). That had too few cases for a verdict. Any other quantity here is unchecked. In tests, a still finer mesh moved barriers by up to 0.04 eV (3%) in eight cases, harder datasets at 600 eV by up to 0.01 eV (1%) in six, and a self-consistent density by as much in five. The fine mesh's own correction can be 0.2 eV (about 10%), so the path that the coarse one chose may not be quite the lowest. The cell's size wasn't tested. Relaxation volumes come from the coarse mesh, and were up to 12% off for five interstitials, and probably about 20% for copper's vacancy, though one doubtful test gave 50%. A hop that seemed to lie well under the highest had only one single point, which can miss its top.", "host": {"name": "Ti₅Si₃", "structure": "Mn₅Si₃ type", "space_group": "P6_3/mcm (193)", "r²SCAN lattice constants, Å": [7.452, 7.452, 5.116], "r²SCAN bulk modulus, under a uniform stretch with no relaxation, GPa": 154, "supercell": "144 sites, about 13 Å or more from their images", "formation energy, eV per atom": {"r²SCAN": -0.81, "r²SCAN+rVV10": -0.82, "PBEsol": -0.83, "RPBE": -0.75}, "r²SCAN mean Bader charges, e": {"Ti": 1.12, "Si": -1.87}}, "traps": "In r²SCAN, the Si vacancy binds this guest by 0.40 eV. Such traps lower the effective diffusivity, but not the steady permeation by interstitials.", "values": {"migration barrier along [0 0 1], eV": {"static": {"r²SCAN": 0.4, "r²SCAN+rVV10": 0.42, "PBEsol": 0.39, "RPBE": 0.3}, "with zero-point energies": {"r²SCAN": 0.45, "r²SCAN+rVV10": 0.47, "PBEsol": 0.44, "RPBE": 0.35}}, "migration barrier in all three dimensions, eV": {"static": {"r²SCAN": 1.5, "r²SCAN+rVV10": 1.52, "PBEsol": 1.43, "RPBE": 1.36}, "with zero-point energies": {"r²SCAN": 1.54, "r²SCAN+rVV10": 1.56, "PBEsol": 1.45, "RPBE": 1.38}}, "agreement": "r²SCAN, r²SCAN+rVV10, PBEsol and RPBE put the lowest static barrier from 0.30 to 0.42 eV, a spread of 30% of r²SCAN's value.", "diffusivity in the fastest direction": {"direction, in r²SCAN at 400 °C": "along [0 0 1]", "log₁₀ D, with D in m²/s": {"100 °C": {"r²SCAN": -12.4, "r²SCAN+rVV10": -12.7, "PBEsol": -12.4, "RPBE": -11.1}, "400 °C": {"r²SCAN": -9.7, "r²SCAN+rVV10": -9.8, "PBEsol": -9.6, "RPBE": -9.0}, "800 °C": {"r²SCAN": -8.4, "r²SCAN+rVV10": -8.5, "PBEsol": -8.4, "RPBE": -8.0}}, "activation energy at 400 °C, eV": {"r²SCAN": 0.45, "r²SCAN+rVV10": 0.47, "PBEsol": 0.44, "RPBE": 0.35}, "log₁₀ D₀ at 400 °C, with D₀ in m²/s": {"r²SCAN": -6.3, "r²SCAN+rVV10": -6.3, "PBEsol": -6.3, "RPBE": -6.3}}, "diffusivity in the slowest direction": {"direction, in r²SCAN at 400 °C": "within the (0 0 1) plane", "log₁₀ D, with D in m²/s": {"100 °C": {"r²SCAN": -26.3, "r²SCAN+rVV10": -26.5, "PBEsol": -25.2, "RPBE": -24.2}, "400 °C": {"r²SCAN": -17.0, "r²SCAN+rVV10": -17.2, "PBEsol": -16.4, "RPBE": -15.9}, "800 °C": {"r²SCAN": -12.8, "r²SCAN+rVV10": -12.9, "PBEsol": -12.4, "RPBE": -12.1}}, "activation energy at 400 °C, eV": {"r²SCAN": 1.53, "r²SCAN+rVV10": 1.54, "PBEsol": 1.44, "RPBE": 1.37}, "log₁₀ D₀ at 400 °C, with D₀ in m²/s": {"r²SCAN": -5.6, "r²SCAN+rVV10": -5.6, "PBEsol": -5.6, "RPBE": -5.6}}, "r²SCAN's diffusivity of deuterium over that of H": {"100 °C": 1.22, "400 °C": 0.88, "800 °C": 0.78}, "log₁₀ of the permeability in the fastest direction, in atoms m⁻¹ s⁻¹": {"under H₂": {"100 °C": {"r²SCAN": 21.2, "r²SCAN+rVV10": 21.7, "PBEsol": 23.0, "RPBE": 19.2}, "400 °C": {"r²SCAN": 20.0, "r²SCAN+rVV10": 20.2, "PBEsol": 21.0, "RPBE": 18.9}, "800 °C": {"r²SCAN": 19.4, "r²SCAN+rVV10": 19.6, "PBEsol": 20.0, "RPBE": 18.7}}}}, "the lowest form, in r²SCAN": {"form": "The guest lies 2.26 Å from the nearest site, which is one of Ti.", "guest's nearest atoms' distances, Å": {"Ti": [2.27, 2.27, 2.27, 2.27, 2.27, 2.27]}, "guest's Bader charge, e": -0.68, "guest's Bader volume, Å³": 7.2, "quanta of the guest's vibrations, meV": [86, 87, 87], "relaxation volume, Å³": -0.5, "strain energy of the fixed cell, eV": 0.0, "atoms around the guest (x y z from it, Å)": "Ti 0.94 1.62 -1.28; Ti -1.87 0.00 -1.28; Ti 0.94 -1.62 -1.28; Ti -0.94 1.62 1.28; Ti 1.87 0.00 1.28; Ti -0.94 -1.62 1.28; Si -1.46 2.53 -1.28; Si 2.92 0.00 -1.28; Si -1.46 -2.53 -1.28; Si 1.46 2.53 1.28; Si -2.92 0.00 1.28; Si 1.46 -2.53 1.28"}, "the highest saddle for travel along [0 0 1], in r²SCAN": {"on a hop in which": "the guest moves 2.56 Å", "form": "The guest lies 1.86 Å from the nearest site, which is one of Ti.", "guest's nearest atoms' distances, Å": {"Ti": [1.84, 1.84, 1.84]}, "guest's Bader charge, e": -0.78, "guest's Bader volume, Å³": 7.2, "quanta of the guest's vibrations across the path, meV": [178, 178], "relaxation volume, Å³": 2.1, "strain energy of the fixed cell, eV": 0.0, "atoms around the guest (x y z from it, Å)": "Ti -0.92 1.60 0.00; Ti 1.84 0.00 0.00; Ti -0.92 -1.60 0.00; Si 1.46 2.54 0.00; Si -2.93 0.00 0.00; Si 1.46 -2.54 0.00; Ti 0.95 1.64 -2.60; Ti -1.89 0.00 -2.60; Ti 0.95 -1.64 -2.60; Ti 0.95 1.64 2.60; Ti -1.89 0.00 2.60; Ti 0.95 -1.64 2.60"}, "the highest saddle for travel in all three dimensions, in r²SCAN": {"on a hop in which": "the guest moves 0.61 Å", "form": "The guest lies 1.51 Å from the nearest site, which is one of Si.", "guest's nearest atoms' distances, Å": {"Si": [1.73, 1.73], "Ti": [2.09, 2.09, 2.21, 2.21]}, "guest's Bader charge, e": -0.75, "guest's Bader volume, Å³": 4.9, "quanta of the guest's vibrations across the path, meV": [77, 174], "relaxation volume, Å³": 1.9, "strain energy of the fixed cell, eV": 0.0, "atoms around the guest (x y z from it, Å)": "Si 0.44 -0.76 -1.49; Si -0.44 0.76 1.49; Ti 1.81 1.04 0.00; Ti -1.81 -1.04 0.00; Ti -0.91 1.58 -1.24; Ti 0.91 -1.58 1.24; Ti 1.89 1.09 -2.57; Ti -1.88 -1.09 -2.57; Ti 1.88 1.09 2.57; Ti -1.89 -1.09 2.57; Ti 2.81 -1.62 -1.28; Ti 0.00 -3.24 -1.28; Ti 0.00 3.24 1.28; Ti -2.81 1.62 1.28"}, "path": {"about": "These hops can be repeated without end, with any steps between forms that differ by under 0.35 Å, which are taken to have no barrier and aren't listed. Energies here are r²SCAN's with the quicker settings, which can be 0.1 eV or more off, over form A, which is the lowest. A form with no energy wasn't fully relaxed in DFT, and its shape may be a learned potential's.", "forms": {"A": {"energy, eV": 0.0, "form": "The guest lies 2.26 Å from the nearest site, which is one of Ti.", "guest's nearest atoms' distances, Å": {"Ti": [2.27, 2.27, 2.27, 2.27, 2.27, 2.27]}}}, "hops": [{"from": "A", "to": "A", "in which": "the guest moves 2.56 Å", "top, eV": 0.37}]}, "run_times": ["a perfect crystal, relaxed in r²SCAN in VASP, 4 runs (2 to 16 atoms): 74 to 978 s each on 32 vCPUs (AMD EPYC, Intel Xeon).", "a perfect crystal, relaxed in PBEsol in VASP, 3 runs (2 to 16 atoms): 35 to 605 s each on 32 vCPUs (AMD EPYC).", "a perfect crystal, relaxed in RPBE in VASP, 3 runs (2 to 16 atoms): 33 to 702 s each on 32 vCPUs (AMD EPYC, Intel Xeon).", "a perfect crystal, relaxed in r²SCAN+rVV10 in VASP, 3 runs (2 to 16 atoms): 77 to 1,237 s each on 32 vCPUs (AMD EPYC).", "a reference gas, relaxed in r²SCAN in VASP, with its vibrations (2 atoms): 197 s on 16 vCPUs (AMD EPYC).", "a reference gas, relaxed in PBEsol in VASP, with its vibrations (2 atoms): 195 s on 16 vCPUs (AMD EPYC).", "a reference gas, relaxed in RPBE in VASP, with its vibrations (2 atoms): 90 s on 16 vCPUs (AMD EPYC).", "a reference gas, relaxed in r²SCAN+rVV10 in VASP, with its vibrations (2 atoms): 550 s on 16 vCPUs (AMD EPYC).", "single points in r²SCAN and r²SCAN+rVV10 in VASP, with Bader charges by critic2, and r²SCAN's levels on the fine mesh, 7 runs (144 to 145 atoms): 5,156 to 14,206 s each on 32 vCPUs (AMD EPYC, Intel Xeon).", "a PBEsol single point in VASP, on the coarse mesh, 7 runs (144 to 145 atoms): 1,457 to 2,837 s each on 16 vCPUs (AMD EPYC, Intel Xeon).", "a RPBE single point in VASP, on the coarse mesh, 7 runs (144 to 145 atoms): 1,624 to 3,492 s each on 16 vCPUs (AMD EPYC, Intel Xeon).", "a search for forms and paths with the learned potential PET-OMat-S 1.0, which only proposes structures (145 atoms): 590 s on 8 vCPUs (AMD EPYC).", "a search for forms and paths with the learned potential PET-MAD-S 1.6, which only proposes structures (145 atoms): 946 s on 8 vCPUs (AMD EPYC).", "the choice of the next runs, with any further paths from the learned potential PET-OMat-S 1.0, 9 runs: 2 to 109 s each on 4 vCPUs (AMD EPYC, Intel Xeon).", "a r²SCAN single point in VASP, to screen a proposed structure, 20 runs (145 atoms): 923 to 1,755 s each on 16 vCPUs (AMD EPYC, Intel Xeon).", "a r²SCAN relaxation in VASP, with the guest's force constants, 4 runs (145 atoms): 2,827 to 4,567 s each on 32 vCPUs (AMD EPYC, Intel Xeon).", "a r²SCAN search for a saddle in VASP, with the guest's force constants and a descent to its ends, 7 runs (145 atoms): 3,391 to 16,236 s each on 32 vCPUs (AMD EPYC, Intel Xeon).", "a r²SCAN search for a saddle in VASP, from an elastic band, with the guest's force constants and a descent to its ends (145 atoms): 4,487 s on 32 vCPUs (AMD EPYC).", "PBEsol single points in VASP, with and without spin, 2 runs (145 atoms): 3,133 to 4,096 s each on 16 vCPUs (AMD EPYC, Intel Xeon)."]}